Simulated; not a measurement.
{"formula": "Zr6Cu5Zn", "space_group": "Immm", "property": "magnetic ground state among collinear orders", "method": {"name": "r²SCAN", "program": "dft", "known_error": "On metals with no moment on V to Ni or in an f shell in our tests, it told rightly whether a magnet has a net moment or is an antiferromagnet in 4 of 7, gave moments to 7 of 18 that have no magnetic order, and made weak magnets' moments several times too large. Its competing phases and elements may have used any of our builds. Put on one zero, their energies agreed within 0.13 meV per atom in nine of ten, but about one magnetic run in fifty ended in another state."}, "notes": ["The moments are spins alone, and a site's is that within a sphere whose radius is about 0.4 of its atom's shortest bond.", "A label such as Zr1 counts that element's sites, in the structure's order.", "r²SCAN can give a metal moments that are too large, or that the real one lacks, and can choose the wrong order."], "caution": "Some of these results are doubtful; see the notes after them.", "structure": {"cell": {"a": 4.629, "b": 6.545, "c": 13.905}, "sites": [["Zr", "4g", 0, 0.2451, 0], ["Zr", "8l", 0, 0.2522, 0.3306], ["Cu", "2b", 0, 0.5, 0.5], ["Cu", "4i", 0, 0, 0.1645], ["Cu", "4j", 0.5, 0, 0.3389], ["Zn", "2c", 0.5, 0.5, 0]], "relaxed_in": "r²SCAN", "starting_structure": "a calculated one from the Alexandria database"}, "values": {"magnetic_order": "ferromagnetic", "kind_of_order_is_decided_in_this_method": true, "net_moment_μB_per_formula_unit": 4.32, "magnetisation_T": 0.24, "site_moments_μB": {"Zr1": 0.31, "Zr2": 0.41, "Cu1": 0.09, "Cu2": 0.1, "Cu3": 0.09}, "spin_polarisation_at_fermi_level_percent": -25, "list_of_orders": [{"order": "parallel spins", "energy_meV_per_magnetic_atom": 0}, {"order": "spins opposed in none of the Zr1–Zr1 pairs at 3.21 Å, half of the Zr2–Zr2 pairs at 3.22 Å and half of the Zr1–Zr2 pairs at 3.30 Å", "energy_meV_per_magnetic_atom": 27}, {"order": "spins opposed in half of the Zr2–Zr2 pairs at 3.22 Å (0.3 μB on only 2/3 of the Zr)", "energy_meV_per_magnetic_atom": 27}, {"order": "spins opposed in all of the Zr1–Zr1 pairs at 3.21 Å and none of the Zr2–Zr2 pairs at 3.22 Å (0.2 μB on Zr)", "energy_meV_per_magnetic_atom": 28}]}, "ground_state": {"method": "r²SCAN", "program": "dft", "energy_above_hull_meV_per_atom": 49}, "notes_on_the_results": {"notes": ["By their coarse meshes of k-points, the list's energies can be several meV off.", "The polarisation is averaged over about 0.1 eV, and is negative since it favours the minority spin.", "This is the lowest state found from 18 collinear starts. The list's distances and energies, per Zr, are from rougher runs with fewer k-points, on the structure relaxed from parallel spins. With the two compared states relaxed and with the full k-points, the best other state (spins opposed in half of the Zr2–Zr2 pairs at 3.22 Å) lies 25 meV per Zr higher. The list leaves out further states, from +32 up."]}}